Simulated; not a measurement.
{"formula": "Sr2GaSn3", "space_group": "Cm", "property": "relaxed structure and formation energy", "method": {"name": "r²SCAN", "program": "dft", "known_error": "On alloys and other crystals with few anions or none in our tests, it missed measured formation enthalpies by 0.05 eV per atom and volumes by 1.5% on average. Its competing phases and elements may have used any of our builds. Put on one zero, their energies agreed within 0.13 meV per atom in nine of ten, but about one magnetic run in fifty ended in another state."}, "notes": ["A learned potential took the relaxation's first steps, and DFT finished it. No distortion of lower symmetry was looked for, except any that an order of spins or orbitals brings, so the crystal may be unstable against one.", "The values with spin–orbit coupling rest on a further run, with no atom moved. All the others leave it out.", "The hull is built from a list of measured and predicted phases of these elements, in the same method. Most of those were relaxed by a learned potential and then loosely by DFT, which in a few left the potential's cell as it was.", "The states at the Fermi level are averaged over about 0.1 eV.", "A label such as Sr1 counts that element's sites, in the structure's order.", "The formation energy is relative to fcc Sr (ferromagnetic in r²SCAN, unlike the real metal; the moments lower that metal by about 8 meV per Sr atom), α-Ga and grey Sn.", "Our list of phases has no other structure of this formula, so none was compared.", "r²SCAN puts grey tin, the reference for Sn, about 0.1 eV per atom too far below white tin, the metal (against the real difference in Mehl et al., arXiv:2010.07168). So a metal's formation energy can be about 0.1 eV too high for each Sn atom, as our fit to measured intermetallics also finds, with a wide scatter. That changes its energy above the hull only where elemental Sn is a competing phase."], "structure": {"cell": {"a": 12.574, "b": 4.517, "c": 8.755, "beta": 133.45}, "sites": [["Sr", "2a", 0, 0, 0], ["Sr", "2a", 0.4361, 0, 0.5337], ["Ga", "2a", 0.0616, 0, 0.4255], ["Sn", "2a", 0.2429, 0, 0.8615], ["Sn", "2a", 0.6966, 0, 0.4562], ["Sn", "2a", 0.7473, 0, 0.088]], "relaxed_in": "r²SCAN", "before_relaxation": {"source": "a calculated one from the Alexandria database", "space_group": "Cm", "cell": {"a": 12.451, "b": 4.608, "c": 8.629, "beta": 132.41}, "sites": [["Sr", "2a", 0, 0, 0], ["Sr", "2a", 0.4429, 0, 0.5434], ["Ga", "2a", 0.0646, 0, 0.4305], ["Sn", "2a", 0.2474, 0, 0.8715], ["Sn", "2a", 0.7004, 0, 0.4558], ["Sn", "2a", 0.7479, 0, 0.1009]]}}, "values": {"formation_energy_eV_per_atom": -0.543, "energy_above_hull_meV_per_atom": 76, "cohesive_energy_eV_per_atom": 3.25, "band_gap_eV": 0.0, "states_at_fermi_level_per_eV_per_atom": 0.36, "unenhanced_sommerfeld_coefficient_mJ_per_K2_per_mol_of_atoms": 0.84, "density_g_per_cm3": 5.53, "volume_Å3_per_atom": 30.09, "magnetic_order": "none", "formation_energy_with_spin_orbit_eV_per_atom": -0.545, "band_gap_with_spin_orbit_eV": 0.0, "states_at_fermi_level_with_spin_orbit_per_eV_per_atom": 0.36, "dimensions_of_bonding": 3, "is_polar": true, "nearest_neighbours_Å": {"Ga–Sn": 2.72, "Sr–Ga": 3.24}, "neighbours": {"Sr1": "1 Ga at 3.24 Å, 9 Sn at 3.41 to 3.99 Å and 1 Sr at 4.08 Å", "Sr2": "2 Ga at 3.25 Å, 8 Sn at 3.44 to 3.77 Å and 1 Sr at 4.08 Å", "Ga": "4 Sn (2 at 2.72, 1 at 2.79 and 1 at 2.88 Å) and 3 Sr (1 at 3.24 and 2 at 3.25 Å)", "Sn1": "1 Ga at 2.79 Å, 2 Sn at 2.98 Å and 5 Sr (2 at 3.41, 2 at 3.60 and 1 at 3.99 Å) [2 more Sn at 3.90 Å]", "Sn2": "2 Ga at 2.72 Å (112° apart), 6 Sr at 3.44 to 3.77 Å and 1 Sn at 3.69 Å", "Sn3": "1 Ga at 2.88 Å, 2 Sn at 2.98 Å and 6 Sr at 3.47 to 3.75 Å [1 more Sn at 3.69 Å]"}, "lowest_mixture_of_other_formulas": [{"formula": "SrSn2", "space_group": "P6_3mc", "share_of_atoms": 0.5, "formation_energy_eV_per_atom": -0.604, "structure_is_by_analogy": true}, {"formula": "SrGaSn", "space_group": "P6_3/mmc", "share_of_atoms": 0.5, "formation_energy_eV_per_atom": -0.635, "structure_is_from": "the Materials Project"}], "energy_above_that_mixture_meV_per_atom": 76}, "notes_on_the_results": {"notes": ["No moments survive from a start with parallel spins."]}, "run_times": {"relaxation_and_ground_state": ["The learned potential PET-MAD, first guess at the structure, which DFT may not use (6 atoms): 14 s on 4 vCPUs (AMD EPYC).", "r²SCAN single point, 4 runs (6 atoms): from 12 s (180 k-points, light settings) to 46 s (540 k-points) on 4 vCPUs (AMD EPYC), summing to 1.8 min.", "r²SCAN relaxation (6 atoms, 225 k-points, 7 steps): 14 s on 16 vCPUs (AMD EPYC).", "r²SCAN single point with band energies (6 atoms, 288 k-points, bands at 347 k-points): 15 s on 16 vCPUs (AMD EPYC).", "r²SCAN single point with density of states (6 atoms, 144 k-points, 1,152-point k-mesh for the density of states): 14 s on 16 vCPUs (AMD EPYC).", "r²SCAN+SOC single point with density of states (6 atoms, 144 k-points, 1,152-point k-mesh for the density of states): 43 s on 16 vCPUs (AMD EPYC).", "Together these used 31 vCPU-minutes."]}}